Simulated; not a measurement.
{"series": "Permittivity and gap: perovskite SrTiO₃ with n times 1 Ga for Ti and 1 Ta for Ti, in the lowest arrangement found, stress-free", "what_changes": "the share", "about": "These values are gathered from the members' own records, and the series may have further members that aren't given here. A pair of members is compared in the methods that have both. The methods disagree on it if two put it in opposite orders, each by more than any stated margin, and it's otherwise too close to tell if one is within that margin. Signs are counted likewise. A percentage is null where the mean size is within the margin. Agreement between methods doesn't show that they're right.", "quantities": [{"quantity": "1000 over the mean static permittivity", "methods_and_checks": [{"for": ["n = 0"], "about": "DFT in VASP at 0 K, in small ordered cells, from structures that the learned potential PET-MAD proposed. Each functional has its own relaxations. A ferroelectric cell's permittivity is that of one frozen domain. So a dopant or strain that makes it more polar can lower it here, and yet raise it at room temperature, by bringing the Curie point nearer. No such permittivity has a check against measurements. Of the checks against measurements that bear on such cells, r²SCAN+rVV10 passed 2 and missed 2, as the members' records say. Undoped SrTiO₃ is slightly ferroelectric here in r²SCAN+rVV10 and PBEsol, but not in the LDA, so a change that undoes this can raise its permittivity. The real crystal isn't polar even when cold, because of its ions' quantum motion, which is left out here."}, {"for": ["n = 1 in 8 formula units, Sr₈Ti₆GaTaO₂₄", "n = 1 in 4 formula units, Sr₄Ti₂GaTaO₁₂"], "about": "DFT in VASP at 0 K, in small ordered cells, from structures that the learned potential PET-MAD proposed. Each functional has its own relaxations. A ferroelectric cell's permittivity is that of one frozen domain. So a dopant or strain that makes it more polar can lower it here, and yet raise it at room temperature, by bringing the Curie point nearer. No such permittivity has a check against measurements. Of the checks against measurements that bear on such cells, r²SCAN+rVV10 passed 2 and missed 3, as the members' records say. It missed the check of changes with doping and alloying. A doped cell is one arrangement in one shape of cell, either of which can decide the sign of a change. Undoped SrTiO₃ is slightly ferroelectric here in r²SCAN+rVV10 and PBEsol, but not in the LDA, so a change that undoes this can raise its permittivity. The real crystal isn't polar even when cold, because of its ions' quantum motion, which is left out here."}], "members": [{"member": "n = 0", "note": "By formal charges, its ions' shifts give a polarisation in µC/cm² of 8.6 in r²SCAN+rVV10, 13.5 in PBEsol and 0 in the LDA. Its own record lists a doubt.", "r²SCAN+rVV10": 1.5, "PBEsol": 3.1}, {"member": "n = 1 in 8 formula units, Sr₈Ti₆GaTaO₂₄", "note": "By formal charges, its ions' shifts give a polarisation in µC/cm² of 5.9 in r²SCAN+rVV10, 9 in PBEsol and 0 in the LDA. Its own record lists a doubt.", "r²SCAN+rVV10": 3.9, "PBEsol": 6.4}, {"member": "n = 1 in 4 formula units, Sr₄Ti₂GaTaO₁₂", "note": "As the cell repeats, its added Ta and Ga atoms form endless rows of sites under 4 Å apart. By formal charges, its ions' shifts give a polarisation in µC/cm² of 4.4 in r²SCAN+rVV10, 5.5 in PBEsol and 0 in the LDA. Its own record lists a doubt.", "r²SCAN+rVV10": 11.9, "PBEsol": 11.4}]}, {"quantity": "the permittivity between fields of ±1 MV/cm along the most polarisable axis", "methods_and_checks": [{"for": ["n = 0"], "about": "DFT in VASP at 0 K, in small ordered cells, from structures that the learned potential PET-MAD proposed. Each functional has its own relaxations. Of the checks against measurements that bear on such cells, r²SCAN+rVV10 passed none and missed 1, as the members' records say."}, {"for": ["n = 1 in 8 formula units, Sr₈Ti₆GaTaO₂₄", "n = 1 in 4 formula units, Sr₄Ti₂GaTaO₁₂"], "about": "DFT in VASP at 0 K, in small ordered cells, from structures that the learned potential PET-MAD proposed. Each functional has its own relaxations. Of the checks against measurements that bear on such cells, r²SCAN+rVV10 passed none and missed 1, as the members' records say. A doped cell is one arrangement in one shape of cell, either of which can decide the sign of a change."}], "members": [{"member": "n = 0", "note": "The field switches it in r²SCAN+rVV10 and PBEsol. Its own record lists a doubt.", "r²SCAN+rVV10": 239.0, "PBEsol": 267.0}, {"member": "n = 1 in 8 formula units, Sr₈Ti₆GaTaO₂₄", "note": "The field switches it in r²SCAN+rVV10 and PBEsol. Its own record lists a doubt.", "r²SCAN+rVV10": 166.0, "PBEsol": 182.0}, {"member": "n = 1 in 4 formula units, Sr₄Ti₂GaTaO₁₂", "note": "As the cell repeats, its added Ta and Ga atoms form endless rows of sites under 4 Å apart. Its own record lists a doubt.", "r²SCAN+rVV10": 71.9, "PBEsol": 81.9}]}, {"quantity": "the gap, in eV", "methods_and_checks": [{"for": ["n = 0"], "about": "DFT in VASP at 0 K, in small ordered cells, from structures that the learned potential PET-MAD proposed. Each functional has its own relaxations, but for the hybrids and any G₀W₀, which are on the r²SCAN+rVV10 structures. Of the checks against measurements that bear on such cells, HSE06 passed 1 and missed none, as the members' records say."}, {"for": ["n = 1 in 8 formula units, Sr₈Ti₆GaTaO₂₄", "n = 1 in 4 formula units, Sr₄Ti₂GaTaO₁₂"], "about": "DFT in VASP at 0 K, in small ordered cells, from structures that the learned potential PET-MAD proposed. Each functional has its own relaxations, but for the hybrids and any G₀W₀, which are on the r²SCAN+rVV10 structures. Of the checks against measurements that bear on such cells, HSE06 passed 1 and missed none, as the members' records say. A doped cell is one arrangement in one shape of cell, either of which can decide the sign of a change."}], "members": [{"member": "n = 0", "note": "Its own record lists a doubt.", "r²SCAN+rVV10": 2.38, "PBEsol": 2.12, "HSE06": 3.49, "dielectric-dependent hybrid": 3.42}, {"member": "n = 1 in 8 formula units, Sr₈Ti₆GaTaO₂₄", "note": "Its own record lists a doubt.", "r²SCAN+rVV10": 2.38, "PBEsol": 2.07, "HSE06": 3.49, "dielectric-dependent hybrid": 3.54}, {"member": "n = 1 in 4 formula units, Sr₄Ti₂GaTaO₁₂", "note": "As the cell repeats, its added Ta and Ga atoms form endless rows of sites under 4 Å apart. Its own record lists a doubt.", "r²SCAN+rVV10": 2.27, "PBEsol": 1.92, "HSE06": 3.39, "dielectric-dependent hybrid": 3.57}], "agreement": {"margin": 0.02, "all methods": {"on_each_member's_sign": {"agree": 3, "disagree": 0}, "on_each_pair's_order": {"agree": 0, "disagree": 3}}, "PBEsol against r²SCAN+rVV10": {"on_each_member's_sign": {"agree": 3, "disagree": 0}, "on_each_pair's_order": {"agree": 2, "disagree": 0, "too_close_to_tell": 1}, "mean_difference": -0.307, "mean_absolute_difference_as_percent_of_the_mean_size": 13.1, "mean_absolute_difference_in_changes_between_members_as_percent_of_their_mean_size": 81.8}, "HSE06 against r²SCAN+rVV10": {"on_each_member's_sign": {"agree": 3, "disagree": 0}, "on_each_pair's_order": {"agree": 2, "disagree": 0, "too_close_to_tell": 1}, "mean_difference": 1.11, "mean_absolute_difference_as_percent_of_the_mean_size": 47.5, "mean_absolute_difference_in_changes_between_members_as_percent_of_their_mean_size": 9.1}, "dielectric-dependent hybrid against r²SCAN+rVV10": {"on_each_member's_sign": {"agree": 3, "disagree": 0}, "on_each_pair's_order": {"agree": 0, "disagree": 2, "too_close_to_tell": 1}, "mean_difference": 1.17, "mean_absolute_difference_as_percent_of_the_mean_size": 49.8, "mean_absolute_difference_in_changes_between_members_as_percent_of_their_mean_size": 236.4}}}]}